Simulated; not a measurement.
{"material": "amorphous Al₀.₈La₀.₂O₁.₅ on 4H-SiC", "family": "amorphous insulators on GaN and silicon carbide", "design": {"channel": "4H-SiC", "host": "Al", "guest": "La", "share": 0.2, "nitrogen": 0}, "what": "band alignment of amorphous Al₀.₈La₀.₂O₁.₅ on 4H-SiC(0001)", "method": "The line-up is the mean of 10 stacks in r²SCAN, and the insulator's edges are the median of 6 vibrating cells in dielectric-dependent PBE0. All were quenched with the learned potential PET-MAD. The channel's edges are HSE06's, with spin–orbit coupling. The code is our DFT code, but for the channel's lattice and spin–orbit shift and the permittivity, which are VASP's. The interfaces are abrupt, with no interlayer. A stack has a gap if r²SCAN gives it over 0.3 eV at its one k-point. The others are averaged in, and the barriers are unsound if they are the majority. VASP is version 6.6.1, in our patched build r9 for the channel, and our patched build r10 for the permittivity. Stacks and cells of the glass are tested by their structures, with limits of our own, and those that fail are left out of the means. A stack fails if no chain of bonds leads through its insulator, if it holds a molecule of N₂, or if it partly crystallised. A cell of the glass fails for either of the last two reasons, and also counts as partly crystallised if neighbouring cations' bond-order vectors q₆ overlap by over 0.5 on average. One with a bond between two anions is also run in r²SCAN on 2×2×2 k-points, and fails unless it has a gap of at least 0.5 eV there. Any that fail several tests are counted under only one. The method's own check against measurements was made without these tests. PET-MAD gives forces in two ways, as the gradient of its energy and by a quicker direct prediction, which needn't agree with it. The glass alone was quenched with the gradient. The stacks, and the glasses in the method's own check against measurements, were quenched with the direct forces. On average, the middles of the stacks' films are 92% as dense as the glass. The optical permittivity is from r²SCAN in VASP.", "check_against_measurements": {"summary": "Barriers for holes were compared with 18 photoemission values from three groups, mostly of simple oxides on GaN. A change of insulator within one group's values was 0.63 eV off, against 1.03 eV for predicting no change, but among the metal oxides alone it was hardly better than predicting no change. Barriers for electrons failed the same check (1.6 eV off, no better than no change), and oxynitrides, the interface's own dipole and the other properties are unchecked.", "properties": {"barrier for holes": {"bar": "missed, with an error in a change of 0.63 eV, where 0.5 was allowed and predicting no change gives 1.03", "least_change_taken_as_resolved": "0.65 eV"}}, "failed": {"barrier for electrons": "an error in a change of 1.63 eV, against a bar of 0.50 and 1.60 for predicting no change"}}, "known_limit": "Against 12 measured cases on GaN and SiC, ten of this method's conduction edges were within about 0.8 eV, as often high as low. MgO's was about 3 eV too low, and that of an oxide of Al and Ti 1.5 eV too high. So a change in the barrier for electrons between insulators was no better than predicting none.", "caveats": ["By our own rule, a cell is partly crystallised if its cations' strongest Bragg peak is over half a perfect crystal's. Glassy ones have 0.15 to 0.4 of it, and some lie between.", "The hybrid's gaps of these glasses can miss those of real films by about 2 eV either way. Silica's is 9.9 eV against a measured 8.9 (Afanas'ev and Stesmans, 2000), and MgO's barriers on GaN are 2.3 eV for holes and 0.1 for electrons, against a measured 1.2 and 2.8 (Supardan and colleagues, 2019)."], "against_photoemission": "This very pair wasn't compared. In the check's Al₂O₃ on 4H-SiC, the insulator's conduction edge over the channel's valence edge is 0.82 eV below one group's measured value, and the barrier for holes is 0.71 eV above one group's measured value. This design may miss by another amount.", "percent_of_stacks_with_a_gap": 100.0, "channel_gap_ev": 3.137, "values": {"electron_barrier_ev": 0.981, "hole_barrier_ev": 2.596, "insulator_gap_ev": 6.714, "density_g_cm3": 3.713, "optical_permittivity": 2.93}, "standard_errors_of_sampling": {"electron_barrier_ev": 0.116, "hole_barrier_ev": 0.107, "insulator_gap_ev": 0.047, "density_g_cm3": 0.032, "optical_permittivity": 0.02}, "tests_of_the_structures": {"stacks": {"calculated": 10, "passed": 10}, "cells_of_the_glass": {"calculated": 6, "passed": 6}}, "definitions": "The barrier for holes is the channel's valence edge less the insulator's, and that for electrons is the insulator's conduction edge less the channel's. By our own rule, the glass's valence edge passes over one filled level for every 20 anions, which in oxides usually puts it 0.2 to 0.7 eV under the highest, and with nitrogen can put it further. Its conduction edge passes over up to as many empty levels that are spread over fewer than ten atoms.", "run_times": ["r²SCAN and HSE06 on the channel's crystal in our DFT code (8 atoms): 8 s on 16 vCPUs (Intel Xeon).", "melt and quench of the insulator on the channel with PET-MAD, 10 runs (290 atoms): 1,241 to 2,202 s each on 16 vCPUs (AMD EPYC).", "r²SCAN relaxation of the stack in our DFT code, 10 runs (386 atoms): 205 to 325 s each on 16 vCPUs (AMD EPYC, Intel Xeon).", "melt, quench and vibrations of the glass with PET-MAD, on its energy's gradient, 6 runs (115 atoms): 4,424 to 4,764 s each on 4 vCPUs (AMD EPYC).", "r²SCAN relaxation of the glass in our DFT code, 6 runs (115 atoms): 152 to 346 s each on 16 vCPUs (Intel Xeon).", "levels of the glass in our DFT code, once with HSE06 and twice with dielectric-dependent PBE0, 6 runs (115 atoms): 181 to 581 s each on 16 vCPUs (AMD EPYC, Intel Xeon)."]}